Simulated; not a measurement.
{"formula": "C6H12N10O3", "space_group": "P-1", "property": "effective masses", "method": {"name": "r²SCAN+rVV10 without spin–orbit coupling or phonons, as the bare bands' conductivity masses, averaged over each edge's carriers at 300 K", "program": "The DFT code and BoltzTraP2 26.3.1"}, "notes": ["A carrier's mass is the harmonic mean over directions.", "The distance to the next band is the least at one k-point, among the states within 0.1 eV of the edge.", "A density-of-states mass gives the effective density of states at 300 K, and can lie under the conductivity mass where a band isn't parabolic.", "Values are capped at 50 mₑ. A heavier mass is only rough, and the interpolation's noise can make it far too light.", "Coordinates of k are in the reciprocal axes of the conventional cell.", "The remaining notes are on the crystal's structure and ground state.", "In a crystal of molecules, the gap in r²SCAN+rVV10 was typically 35 to 45% narrower than by G₀W₀ in our tests."], "caution": "Some of these results are doubtful; see the notes after them.", "structure": {"cell": {"a": 5.471, "b": 8.903, "c": 12.302, "alpha": 93.16, "beta": 77.69, "gamma": 75.37}, "sites": [["C", "2i", 0.0853, 0.281, 0.4278], ["C", "2i", 0.1028, 0.1193, 0.5642], ["C", "2i", 0.2025, 0.6459, 0.0813], ["C", "2i", 0.0812, 0.7509, 0.9077], ["C", "2i", 0.2758, 0.6816, 0.4306], ["C", "2i", 0.2524, 0.8641, 0.9006], ["H", "2i", -0.1081, 0.8121, 0.8947], ["H", "2i", 0.1186, 0.4183, 0.3004], ["H", "2i", 0.1377, 0.9785, 0.6886], ["H", "2i", 0.2341, 0.8431, 0.3107], ["H", "2i", 0.3022, 0.9241, 0.1286], ["H", "2i", 0.1725, 0.6525, 0.8426], ["H", "2i", 0.4026, 0.6501, 0.0621], ["H", "2i", 0.3851, 0.2572, 0.2918], ["H", "2i", 0.4446, -0.0022, 0.2042], ["H", "2i", 0.4146, 0.9472, 0.581], ["H", "2i", 0.3773, 0.4812, 0.5871], ["H", "2i", 0.402, 0.3678, 0.6992], ["O", "2i", 0.3031, 0.9465, 0.2073], ["O", "2i", 0.2986, 0.9178, 0.9863], ["O", "2i", 0.3334, 0.8917, 0.8013], ["N", "2i", 0.0771, 0.6004, 0.1719], ["N", "2i", 0.037, 0.6926, 0.0159], ["N", "2i", 0.1472, 0.8033, 0.3841], ["N", "2i", 0.1952, 0.3233, 0.9334], ["N", "2i", 0.1627, 0.6374, 0.5255], ["N", "2i", 0.1689, 0.3779, 0.8403], ["N", "2i", 0.2057, 0.3241, 0.3339], ["N", "2i", 0.2237, 0.1592, 0.4692], ["N", "2i", 0.2204, 1.0014, 0.6115], ["N", "2i", 0.4823, 0.3915, 0.6215]], "relaxed_in": "r²SCAN+rVV10", "starting_structure": "a measured one from the Crystallography Open Database"}, "values": {"electron_mass_mₑ": 11, "electron_masses_by_direction_mₑ": {"along a": 3.8, "at 21° from b": "over 50", "at 15° from the normal to the ab plane": "over 50"}, "electron_density_of_states_mass_mₑ": 9.3, "effective_density_of_conduction_states_at_300_K_per_cm3": 7.1e+20, "conduction_bottom_at": "Γ", "distance_to_the_next_conduction_band_eV": 0.03, "hole_mass_mₑ": "over 50", "hole_masses_by_direction_mₑ": {"at 16° from a": "over 50", "at 10° from [10−1]": "over 50", "at 11° from the normal to the ac plane": "over 50"}, "hole_density_of_states_mass_mₑ": 20, "effective_density_of_valence_states_at_300_K_per_cm3": 2.2e+21, "valence_top_at": "zone-boundary point k = (0.5, 0.5, 0)", "distance_to_the_next_valence_band_eV": 0.2}, "ground_state": {"method": "r²SCAN+rVV10", "program": "dft", "energy_above_hull_meV_per_atom": 129, "magnetic_order": "none"}, "notes_on_the_results": {"notes": ["Electrons, whose edge lies at Γ: 3.76 mₑ along a, 240 at 21° from b and 360 at 15° from the normal to the ab plane, with a harmonic mean of 11.0. Their density-of-states mass, with all bands and valleys, is 9.27 mₑ. At the edge's own wavevector, the next band lies 0.12 eV higher. Among the states within 0.1 eV of the edge, that vertical distance falls to about 0.03 eV.", "Holes, whose edge lies at the zone-boundary point k = (0.5, 0.5, 0): 120 mₑ at 16° from a, 380 at 10° from [10−1] and 990 at 11° from the normal to the ac plane, with a harmonic mean of 250. Their density-of-states mass, with all bands and valleys, is 19.8 mₑ. At the edge's own wavevector, the next band lies 0.27 eV lower. Among the states within 0.1 eV of the edge, that vertical distance falls to about 0.20 eV.", "HSE06 puts the valence top at Γ, so the holes' masses may differ from these.", "The remaining notes are on the crystal's structure and ground state.", "The crystal's relaxation moved far from the starting structure.", "Its cell's b ends 7% shorter than in the measured structure from which it began. The calculation leaves out thermal and zero-point expansion."], "on_the_method": {"known_error": "We have no test on crystals of molecules or on bands as narrow as its electrons' and holes', whose masses depend strongly on the functional, and whose real carriers often hop as small polarons."}}, "run_times": {"this_property": ["r²SCAN+rVV10 single point with band energies, 5 runs (62 atoms, 20 k-points): from 13 s (bands at 1 k-point) to 1.9 min (bands at 320 k-points) on 16 vCPUs (Intel Xeon), summing to 5.7 min.", "BoltzTraP2, band interpolation and Boltzmann transport (62 atoms, 9 bands, 174 irreducible k-points): 3 s on 4 vCPUs (Intel Xeon).", "Together these used 91 vCPU-minutes."]}}